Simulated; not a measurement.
{"material": "5 layers of BN, stacked as Ab Bc Ab Ca Ac", "series": ["5 layers of BN: the stacking changes"], "method": "Plane-wave PAW DFT in VASP, with static nuclei and a dipole correction, for a free-standing stack. It's relaxed in r²SCAN+rVV10 at 550 eV and 15×15 k-points, and again in each of rev-vdW-DF2, optB86b-vdW and LDA, on that method's own lattice. The lattice is the lone layer's. HSE06-D3(BJ) gives single points on the r²SCAN+rVV10 structures, at 450 eV and 12×12 k-points. Levels are generalised Kohn–Sham ones, on the mesh and the lines of symmetry, or for HSE06 on its mesh and at the main method's edges and valleys. Spin–orbit coupling is left out unless it's named, and starts with spin were tried in r²SCAN+rVV10. Each layer's type of structure is assumed, and it may never have been made in that form. The stacking is chosen, and keeps its threefold symmetry. It needn't be the lowest. The FFT grids are set by hand, so that compared runs share them, and VASP warns wherever one is under its accurate size.", "definitions": "A stacking's letters are its planes' sites from the bottom, with capitals for the anions and a space between layers. Two layers are parallel if the sites run the same way from the first plane of each to its second. The binding energy is against the layers alone on the same lattice, per area of one interface, and a spacing is between the facing planes of atoms. The potential's step is the electrostatic potential in the vacuum above less that below, and so is positive where the dipole points up. An electron's vacuum level is that much higher below than above. The polarisation is the dipole per area, which is ε₀ times the step. The moved electrons are those that cross the middle of a gap as the layers are put together.", "known_errors": ["Against measurements, r²SCAN+rVV10's mean absolute error, as a share of their mean, is 16% for the steps of BN's and four dichalcogenides' parallel stacks of 2 to 6 layers (chiefly Wang et al., arXiv:2108.07659, and Cao et al., arXiv:2407.20303; 14 values, mostly too low; 18% in changes between like cases, with 13 of 16 the right way; mark met); 0.3% for hexagonal layers' lattice constants, against their bulk crystals' (11 values, mostly too high; 2.2% in changes between like cases, with 53 of 53 the right way; mark met); 1.6% for the distances between layers' middles, against their bulk crystals' (13 values, mostly too high; 3.4% in changes between like cases, with 67 of 67 the right way; mark met). The marks are our own, and were set beforehand.", "r²SCAN+rVV10's steps are 10% off measured ones in bilayers and 20% in thicker stacks, for BN and dichalcogenides. It puts MoS₂'s above those of WS₂, MoSe₂ and WSe₂, where the one study of all four puts it lowest.", "The LDA has no long-range dispersion. Its binding energies in an early sample of bilayers differ from r²SCAN+rVV10's by 34% (144 cases, mostly below, and 50% at worst).", "Band edges and gaps weren't checked against measurements. These methods' gaps, HSE06's included, are usually under a free layer's quasiparticle gap."], "layers": [{"layer": "BN", "structure": "a flat honeycomb", "r²SCAN+rVV10": {"own_lattice_constant_A": 2.498, "strain_percent": 0.0, "size_of_its_own_step_V": 0.0}}], "each_layer_against_the_one_below": ["parallel", "parallel", "parallel", "antiparallel"], "lattice_constant_A": {"r²SCAN+rVV10": 2.498, "rev-vdW-DF2": 2.509, "optB86b-vdW": 2.51, "LDA": 2.489}, "binding_energy_meV_per_A2": {"r²SCAN+rVV10": 21.49, "LDA": 10.23}, "spacings_from_the_bottom_A": {"r²SCAN+rVV10": [3.277, 3.263, 3.262, 3.285], "rev-vdW-DF2": [3.272, 3.261, 3.259, 3.285], "optB86b-vdW": [3.258, 3.249, 3.247, 3.271], "LDA": [3.226, 3.232, 3.228, 3.248]}, "potential's_step_mV": {"r²SCAN+rVV10": -129.2, "rev-vdW-DF2": -145.9, "optB86b-vdW": -149.9, "LDA": -147.4, "HSE06-D3(BJ)": -122.8}, "methods_agree_on_its_sign": "yes", "polarisation_pC_per_m": {"r²SCAN+rVV10": -1.144, "rev-vdW-DF2": -1.292, "optB86b-vdW": -1.327, "LDA": -1.305, "HSE06-D3(BJ)": -1.087}, "rise_of_the_mean_potential_at_the_atoms_from_each_layer_to_the_next_mV": {"r²SCAN+rVV10": [139.0, -118.3, -123.2, -27.0], "rev-vdW-DF2": [157.1, -134.1, -139.8, -30.8], "rev-vdW-DF2 with spin–orbit coupling": [157.1, -134.1, -139.8, -30.8], "optB86b-vdW": [156.9, -138.7, -143.8, -26.0], "LDA": [157.6, -141.6, -145.5, -19.6], "HSE06": [129.7, -113.4, -116.3, -23.2]}, "electrons_moved_up_across_each_gap_1e12_per_cm2": {"r²SCAN+rVV10": [-3.29, 3.22, 3.23, 0.15]}, "gap_eV": {"r²SCAN+rVV10": 4.76, "rev-vdW-DF2": 4.127, "rev-vdW-DF2 with spin–orbit coupling": 4.127, "optB86b-vdW": 4.138, "LDA": 4.006, "HSE06": 5.507}, "valence_and_conduction_edges_against_the_vacuum_above_eV": {"r²SCAN+rVV10": [-6.095, -1.334], "rev-vdW-DF2": [-6.04, -1.912], "rev-vdW-DF2 with spin–orbit coupling": [-6.04, -1.912], "optB86b-vdW": [-6.009, -1.871], "LDA": [-6.134, -2.128], "HSE06": [-6.626, -1.119]}, "their_places": {"r²SCAN+rVV10": ["0.95 of the way from Γ to K, with 0%, 0%, 1%, 38% and 61% on the layers from the bottom", "M, with 7%, 47%, 28%, 15% and 3% on the layers from the bottom"], "rev-vdW-DF2 with spin–orbit coupling": ["0.95 of the way from Γ to K, with 0%, 0%, 1%, 37% and 63% on the layers from the bottom", "M, with 8%, 49%, 27%, 14% and 2% on the layers from the bottom"], "HSE06": ["0.95 of the way from Γ to K, with 0%, 0%, 1%, 38% and 61% on the layers from the bottom", "M, with 7%, 44%, 28%, 16% and 4% on the layers from the bottom"]}, "r²SCAN+rVV10_structure": {"cell_A": [[2.1632, -1.2489, 0.0], [2.1632, 1.2489, 0.0], [0.0, 0.0, 27.0]], "fractional_positions": {"N": "0.0000 0.0000 0.2577; 0.3333 0.3333 0.3791; 0.0000 0.0000 0.5000; 0.6667 0.6667 0.6208; 0.0000 0.0000 0.7425", "B": "0.3333 0.3333 0.2578; 0.6667 0.6667 0.3791; 0.3333 0.3333 0.5000; 0.0000 0.0000 0.6208; 0.6667 0.6667 0.7424"}}, "run_times": ["r²SCAN+rVV10 relaxation in VASP, 3 runs (2 atoms): 38 to 86 s each on 8 vCPUs (AMD EPYC).", "r²SCAN+rVV10 relaxation in VASP (10 atoms): 504 s on 16 vCPUs (Intel Xeon).", "r²SCAN+rVV10 single point and bands in VASP (10 atoms): 126 s on 32 vCPUs (Intel Xeon).", "rev-vdW-DF2 relaxation in VASP, 3 runs (2 to 10 atoms): 40 to 450 s each on 8 vCPUs (AMD EPYC).", "rev-vdW-DF2 single point and bands in VASP (10 atoms): 138 s on 16 vCPUs (AMD EPYC).", "rev-vdW-DF2 single point and bands with spin–orbit coupling in VASP (10 atoms): 422 s on 32 vCPUs (AMD EPYC).", "optB86b-vdW relaxation in VASP, 3 runs (2 to 10 atoms): 53 to 638 s each on 8 vCPUs (AMD EPYC).", "optB86b-vdW single point and bands in VASP (10 atoms): 82 s on 16 vCPUs (AMD EPYC).", "LDA relaxation in VASP, 3 runs (2 to 10 atoms): 17 to 271 s each on 8 vCPUs (AMD EPYC).", "LDA single point and bands in VASP (10 atoms): 99 s on 16 vCPUs (AMD EPYC).", "r²SCAN+rVV10 single points with spin in VASP (10 atoms): 454 s on 16 vCPUs (AMD EPYC).", "r²SCAN+rVV10 single points of the layers, together and alone, in VASP (10 atoms): 283 s on 16 vCPUs (AMD EPYC).", "HSE06-D3(BJ) single point in VASP (10 atoms): 400 s on 32 vCPUs (AMD EPYC)."]}